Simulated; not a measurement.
{"material": "amorphous Si₆₅N₁₈C₁₇ at 2.502 g/cm³", "nominal_atomic_percent": {"C": 17.0, "N": 18.0, "Si": 65.0}, "how_its_cells_were_made": "Learned potentials (NEPs) cooled 6 melts of about 100 atoms (starting temperature 3300 to 3700 K) at 7.3 to 31 K/ps, at the stated density. Of several coolings of each, the amorphous one of lowest energy was annealed by the learned potential PET-MAD. The amorphous ones were 1 from NEP89 and 5 from the NEP fitted to PBEsol. VASP, in r²SCAN+rVV10 without spin, then relaxed each glass's atoms at 0 K. Springs hindered gas molecules from forming while it was hot. The density is an input. So fast a quench leaves far more dangling bonds than a real film has, and the composition may really crystallise or unmix.", "cells": 6, "density": {"method": "It's an input.", "g_per_cm3": 2.5}, "pressure": {"method": "The static pressure at that density, in r²SCAN+rVV10 by our DFT code.", "known_error": "It was within 1.5 GPa of VASP's in 19 films. It depends on the quench, and isn't a prediction of a deposited film's stress.", "gpa": -5.0}, "thermal_conductivity": {"method": "Calculated by the harmonic theory of Allen and Feldman, in r²SCAN+rVV10 without spin, by our plane-wave PAW DFT code. That relaxed each cell's atoms again at its volume, to 0.003 eV/Å, and found its force constants by perturbation theory, at 500 eV and the k-point (¼, ¼, ¼). They were interpolated to 4×4×4 wavevectors, with the long-ranged forces of the Born charges. Those forces are left out in cells 2, 3, 4, 5 and 6, where the filled and empty levels at that k-point, which may be a defect's, lie within 0.5 eV, and the levels there are smeared by 0.05 eV. A mode's diffusivity sums its couplings to the others by the heat flux, and we gave that sum's delta function a Gaussian's standard deviation of 1.3 to 1.4 meV, which is four spacings of the lower half of the modes. The modes have Bose–Einstein statistics, and the structure is frozen at every temperature. Anharmonicity, the long free paths of sound waves, any electrons' heat and a film's interfaces are left out.", "known_error": "It failed its check, and can read far too low. For 17 films of silicon nitride, silicon and carbon at room temperature, it gave a median 0.7 of the measured value, and 0.4 to 1.0 for eight in ten. It told them apart no better than one constant does. Hydrogenated silicon came out at a third of the measured value, and a bulk diamond-like carbon at under a tenth. Three carbon films read 0.8 to 1.5 at room temperature, and 0.4 to 0.9 at 100 K.", "numerical_tests": "In tests on ten networks' cells, more k-points moved the value at 300 K by 1% or less, and the Born charges' forces by up to 3%. Twice the atoms raised silicon's by 11%. VASP's force constants, with our own sum, agreed within about 1% in one cell.", "cautions": ["Some of these results are doubtful; see the notes after them."], "at_300_k_w_per_m_k": 0.87, "its_standard_error_over_the_cells": 0.02, "by_cell_at_300_k_w_per_m_k": {"1": 0.934, "2": 0.865, "3": 0.872, "4": 0.856, "5": 0.889, "6": 0.804}, "thermal_diffusivity_at_300_k_mm2_per_s": 0.471, "by_temperature_w_per_m_k": {"100 K": 0.427, "150 K": 0.619, "200 K": 0.741, "250 K": 0.819, "300 K": 0.87, "400 K": 0.93, "500 K": 0.963, "600 K": 0.981}, "notes_on_the_results": {"cautions": ["In every cell, halving or doubling the Gaussian changes the value at 100 K by 14 to 18%."]}}, "minimum_thermal_conductivity": {"method": "Cahill and Pohl's formula, for comparison, with the speeds of sound from Voigt's averages of VASP's r²SCAN+rVV10 elastic constants. For those a learned potential proposed how the ions follow a strain.", "known_error": "For 17 films, the value at 300 K was a median 0.75 of the measured one, and 0.55 to 1.5 for eight in ten. It told them apart no better than one constant does.", "longitudinal_and_transverse_speeds_km_per_s": [8.53, 5.24], "at_300_k_w_per_m_k": 1.3, "at_high_temperature_w_per_m_k": 1.7}, "thermodynamics": {"method": "Our harmonic sums over the same r²SCAN+rVV10 modes of our DFT code, at constant volume.", "known_error": "They weren't checked against measurements. They leave out anharmonicity, expansion, the glass transition and the configurational entropy.", "heat_capacity_j_per_g_k": {"100 K": 0.225, "150 K": 0.397, "200 K": 0.539, "250 K": 0.651, "300 K": 0.738, "400 K": 0.855, "500 K": 0.926, "600 K": 0.971}, "vibrational_entropy_at_300_k_j_per_k_and_mole_of_atoms": 14.3, "zero_point_energy_mev_per_atom": 85.3}, "vibrations": {"method": "Our sums over the same harmonic r²SCAN+rVV10 modes and Allen–Feldman diffusivities of our DFT code, with the cells pooled. A participation ratio is 1 where all atoms share a mode's energy equally.", "known_error": "They weren't checked against measurements. In four cells of various glasses, VASP's wavenumbers agreed within about 5 cm⁻¹ (root mean square). So small a cell describes the lowest band poorly, and overstates a localised mode's participation ratio.", "columns": ["per cent of the modes", "their mean diffusivity in mm²/s", "per cent of the conductivity at 300 K", "their mean participation ratio at Γ", "per cent of the infrared intensity at Γ, by the Born charges of cell 1"], "by_wavenumber_per_cm": {"0 to 100": [1.7, 2.4, 12.8, 0.09, 0.6], "100 to 200": [12.9, 0.745, 28.9, 0.36, 1.0], "200 to 300": [16.5, 0.578, 26.6, 0.46, 2.1], "300 to 400": [17.0, 0.442, 18.9, 0.45, 3.7], "400 to 500": [15.2, 0.261, 8.7, 0.35, 5.0], "500 to 600": [8.8, 0.145, 2.4, 0.25, 7.1], "600 to 700": [7.0, 0.065, 0.7, 0.13, 17.8], "700 to 800": [8.0, 0.055, 0.5, 0.1, 30.5], "800 to 900": [8.2, 0.064, 0.5, 0.12, 23.1], "900 to 1000": [3.9, 0.037, 0.1, 0.07, 7.9], "1000 to 1100": [0.6, 0.012, 0.0, 0.03, 1.1], "1100 to 1200": [0.1, 0.0, 0.0, 0.01, 0.0]}}, "run_times": ["r²SCAN+rVV10 relaxation, perturbation theory with a field and Allen–Feldman sums in our DFT code (100 atoms): 670 s on 16 vCPUs (AMD EPYC).", "r²SCAN+rVV10 relaxation, perturbation theory and Allen–Feldman sums in our DFT code, 5 runs (100 atoms): 510 to 581 s each on 16 vCPUs (AMD EPYC)."]}